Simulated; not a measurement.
{"formula": "Zr2RhGe2", "space_group": "P4/mbm", "property": "Bader charges", "method": {"name": "r²SCAN, with Bader's analysis of the density", "program": "our DFT code", "known_error": "In our tests on over 100 crystals, our DFT code's and VASP's mean charges of an element differed by 0.01 e in the median, and by about 0.3 e at most, in perchlorates, where our DFT code's match a calculation with all the electrons."}, "notes": ["A Bader charge is not an oxidation state: in a salt it's usually smaller, and in an alloy it also counts how the atoms share the space.", "Our own script averages the atoms' charges, and gives any maximum of the density on a bond between two like atoms of a non-metal or metalloid to those atoms.", "Electrons between the atoms, as in an electride, count as an atom's unless the density has a maximum there."], "values": {"mean_charges_e": {"Zr": 1.44, "Rh": -1.07, "Ge": -0.91}, "mean_basin_volumes_Å3": {"Zr": 14.9, "Rh": 21.1, "Ge": 18.3}}, "structure": {"cell": {"a": 6.453, "c": 4.21}, "sites": [["Zr", "4g", 0.1684, 0.6684, 0], ["Rh", "2b", 0, 0, 0.5], ["Ge", "4h", 0.3612, 0.8612, 0.5]], "relaxed_in": "r²SCAN", "starting_structure": "a calculated one from the Alexandria database"}, "ground_state": {"method": "r²SCAN", "program": "our DFT code", "energy_above_hull_meV_per_atom": 47, "magnetic_order": "none"}, "run_times": {"this_property": ["Our DFT code, r²SCAN single point with Bader charges (10 atoms, 504 k-points): 36 s on 4 vCPUs (Intel Xeon)."]}}